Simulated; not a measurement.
{"material": "amorphous SiO₂/largely crystalline HfO₂ with an oxide layer of 50% Pb and 50% Ti", "family": "dipole layers between amorphous silica and largely crystalline hafnia", "design": {"dopant": "Ti", "codopant": "Pb", "share": 50}, "added_cations_1e14_per_cm2": {"Pb": 3.63, "Ti": 3.63}, "method": "Learned potentials made this structure. NEP89 quenched the two films, and PET-MAD relaxed them, and then, with every mass set to 25 u, melted the middle of the stack at 5000 K, held it at 3200 K for 4.5 ps, cooled it to 1400 K in 9 ps and then to 100 K, and relaxed it. r²SCAN at 500 eV (PAW, Γ point, dipole correction) then relaxed it for up to 12 steps, towards 0.12 eV/Å. Atoms tagged 0 stayed where the potentials put them, and those tagged 2 moved as one body. The undoped stacks' and crystalline oxides' values were calculated beforehand in the DFT code, with the same PAW files. A threshold shift is the vacuum step of a blank, which is the same stack with a layer of HfO₂, less this stack's.", "check_against_measurements": "This method missed its check: for six elements, differences between mean shifts were 0.32 V off, where 0.25 was allowed and predicting no change gives 0.44. That supports a large change's direction, and not its size. The other quantities are unchecked. No measured shift was compared for Pb. Measured with Ti alone, in other stacks: about +0.25 V for 1 nm of its oxide (Maeng et al., Applied Physics Letters 96, 082905, 2010).", "limits": "There is no silicon channel, gate metal or fixed charge, and the layer was put at the interface by hand. The potentials have no explicit long-range electrostatics. PET-MAD's energies favour large dipoles more than r²SCAN's do, so it probably exaggerates differences between layers. The slab's free faces can set its gap. The melt's height is fixed by an assumed volume for each oxide, which the added thickness mostly repeats.", "note": "This is one small glass. Its step scatters from glass to glass by 0.6 to 1.2 V, depending on the layer, so only the mean of many is a prediction. A state's shares are as the DFT code divides it among the atoms, and another division would give other shares.", "zero_of_the_shifts": "The blank only adds HfO₂ to HfO₂, which should shift nothing, yet its vacuum step lies 0.26 ± 0.05 V from that of the stack with no layer, for an unknown cause. So the zero of these shifts is unsure by about that much, and those from the blank were mostly more negative than the measured ones.", "threshold_shift_of_all_cells_V": {"mean": -0.456, "standard_error": 0.061, "cells": 127, "mean_from_the_stack_with_no_layer": -0.196}, "r2SCAN": {"vacuum_step_hafnia_less_silica_eV": -1.354, "slab_gap_eV": 2.892, "highest_filled_state_shares": {"O": 0.72, "Si": 0.02, "Hf": 0.02, "Ti": 0.01, "Pb": 0.23}, "lowest_empty_state_shares": {"O": 0.22, "Si": 0.01, "Hf": 0.02, "Ti": 0.74, "Pb": 0.01}, "threshold_shift_V": 0.064, "largest_force_left_eV_per_angstrom": 0.106, "dopants": {"Pb": {"effective_coordination_number": 3.86, "oxygen_bond_angstrom": 2.384, "share_of_its_oxygens_on_Si": 0.43, "share_of_its_oxygens_on_Hf": 0.43}, "Ti": {"effective_coordination_number": 4.01, "oxygen_bond_angstrom": 1.832, "share_of_its_oxygens_on_Si": 0.2, "share_of_its_oxygens_on_Hf": 0.6}}, "Si_O_Si_bridges": 45, "oxygens_on_one_Si": 6, "O_O_bonds": 0}, "structure_from_the_learned_potentials": {"cell_angstrom": [10.5, 10.5, 29.0], "elements": "O O O Si O Si Si Si Si O O O Si O O Si O O Si O Si O O Si O Si O Si O Si O O O O O Si O O Si O Si O O O O O O Si O O O O O O O Si O Si Si Si Si O Si O O O O O Si O O O O Hf O Hf Hf O O O O O O O O O Hf Hf O O O Hf O Hf O O O O Hf O Hf O O O Hf O Hf Hf O O O O Hf Hf Hf O Hf Hf O Hf O O O Hf Hf Hf O O O Hf O Hf O O O O O O O O Hf O O O Ti O O O O O Ti O Pb O O O Pb Ti O O Pb Ti O Pb", "tags": "10100111100101111100001100001000111111010101001000010001111010110101010022122122122221112121112222212211211121221221111211112212122111212111122211111111111111111111", "positions_angstrom": [[2.604, 4.774, 10.261], [8.64, 5.703, 7.445], [2.518, 9.908, 9.032], [5.654, 4.928, 6.635], [6.681, 10.021, 8.744], [6.217, 1.057, 9.0], [2.478, 4.436, 11.845], [5.417, 8.647, 13.016], [1.456, 4.705, 9.094], [6.353, 4.644, 8.081], [8.553, 8.902, 7.326], [1.404, 3.143, 11.906], [1.719, 0.686, 8.426], [6.043, 3.251, 18.36], [7.413, 6.096, 11.668], [10.243, 9.131, 10.759], [7.465, 1.92, 9.606], [0.308, 10.219, 11.732], [2.967, 1.622, 5.857], [2.766, 3.223, 5.546], [8.082, 9.222, 8.824], [2.188, 3.916, 7.914], [7.579, 7.924, 9.726], [0.464, 2.562, 10.637], [8.873, 7.211, 5.298], [7.969, 4.474, 8.292], [9.904, 9.843, 5.286], [2.728, 4.519, 6.499], [9.702, 4.918, 12.216], [0.227, 0.651, 5.827], [0.451, 7.987, 6.667], [4.494, 1.259, 5.363], [7.513, 3.424, 11.89], [9.24, 9.908, 9.701], [8.37, 4.619, 9.813], [2.326, 8.336, 9.308], [1.31, 1.522, 9.749], [4.732, 1.61, 12.892], [8.563, 2.838, 5.904], [2.367, 2.681, 14.943], [8.208, 5.837, 5.874], [9.56, 2.026, 11.226], [2.876, 1.287, 7.451], [6.916, 8.4, 12.446], [8.455, 3.114, 7.518], [5.592, 3.574, 5.77], [1.317, 8.029, 15.813], [9.53, 8.482, 6.113], [0.432, 0.506, 7.442], [6.58, 5.996, 5.827], [1.726, 0.815, 5.164], [0.772, 8.27, 9.823], [4.114, 5.325, 6.761], [0.811, 6.047, 8.453], [7.326, 1.817, 5.488], [7.767, 7.623, 11.313], [5.101, 1.136, 10.196], [5.447, 0.742, 11.746], [2.935, 7.38, 12.152], [1.43, 6.865, 7.201], [7.927, 2.033, 11.158], [1.761, 5.754, 6.05], [8.32, 4.781, 11.432], [0.246, 3.826, 9.668], [8.563, 4.352, 5.218], [6.114, 6.613, 18.471], [5.712, 1.647, 7.602], [3.157, 7.689, 10.547], [5.797, 2.002, 6.031], [9.344, 7.998, 11.582], [2.737, 7.598, 7.832], [9.898, 2.016, 5.523], [8.208, 3.046, 22.022], [9.682, 10.045, 23.407], [0.737, 6.168, 17.732], [9.683, 3.045, 23.407], [1.844, 8.295, 22.304], [4.375, 7.558, 16.192], [0.477, 4.793, 23.774], [2.957, 6.545, 22.019], [3.18, 0.037, 15.545], [5.678, 6.547, 21.825], [8.536, 1.296, 23.835], [3.285, 4.795, 23.833], [8.206, 6.548, 22.023], [2.946, 6.69, 18.872], [4.747, 2.878, 19.817], [2.614, 6.944, 16.905], [0.477, 8.296, 23.777], [4.434, 8.742, 19.88], [5.677, 10.045, 21.826], [6.146, 10.038, 19.478], [1.59, 4.737, 20.236], [0.973, 6.61, 19.666], [0.431, 3.044, 21.819], [5.725, 1.295, 23.782], [2.959, 3.045, 22.018], [8.537, 8.297, 23.836], [4.431, 3.044, 23.409], [1.799, 1.204, 20.208], [7.094, 1.296, 22.311], [3.284, 1.296, 23.832], [5.476, 9.226, 14.513], [0.678, 10.185, 18.207], [7.096, 4.796, 22.309], [5.69, 9.9, 17.479], [4.73, 6.68, 19.852], [7.976, 6.606, 19.469], [0.428, 10.044, 21.82], [4.396, 4.756, 20.194], [0.429, 6.546, 21.82], [8.538, 4.798, 23.834], [2.87, 9.969, 19.46], [7.092, 8.297, 22.312], [1.846, 4.794, 22.304], [10.223, 4.743, 15.194], [1.384, 9.912, 16.303], [9.869, 10.006, 19.67], [9.676, 1.69, 19.644], [4.428, 10.045, 23.41], [1.678, 8.46, 20.242], [7.398, 4.771, 20.205], [8.525, 6.223, 17.595], [9.844, 4.807, 17.121], [1.845, 1.296, 22.303], [9.682, 6.546, 23.406], [6.957, 8.199, 20.263], [5.726, 4.794, 23.779], [4.412, 0.812, 19.601], [4.429, 6.544, 23.409], [5.68, 3.044, 21.825], [8.097, 2.991, 19.295], [8.296, 3.214, 17.197], [2.984, 9.181, 17.607], [3.284, 8.295, 23.831], [6.515, 5.064, 15.922], [0.476, 1.296, 23.774], [6.864, 1.504, 20.169], [2.916, 5.016, 16.387], [9.695, 7.762, 19.675], [0.899, 2.938, 19.529], [2.956, 10.046, 22.019], [8.205, 10.046, 22.022], [5.724, 8.295, 23.784], [6.482, 3.515, 16.58], [9.741, 4.278, 19.224], [3.713, 4.038, 12.788], [4.839, 9.767, 11.974], [0.443, 0.403, 14.896], [7.086, 0.867, 11.93], [2.549, 3.358, 16.777], [5.071, 2.807, 15.531], [6.776, 7.226, 16.305], [3.108, 2.922, 18.473], [1.959, 8.356, 12.936], [0.815, 3.205, 17.402], [10.432, 2.649, 14.176], [4.518, 9.432, 16.176], [8.138, 10.027, 18.887], [4.434, 7.355, 12.803], [1.996, 0.048, 13.039], [3.991, 2.744, 14.08], [2.089, 5.938, 12.419], [10.442, 6.578, 13.636]]}, "structure_after_r2SCAN": {"cell_angstrom": [10.5, 10.5, 29.0], "elements": "O O O Si O Si Si Si Si O O O Si O O Si O O Si O Si O O Si O Si O Si O Si O O O O O Si O O Si O Si O O O O O O Si O O O O O O O Si O Si Si Si Si O Si O O O O O Si O O O O Hf O Hf Hf O O O O O O O O O Hf Hf O O O Hf O Hf O O O O Hf O Hf O O O Hf O Hf Hf O O O O Hf Hf Hf O Hf Hf O Hf O O O Hf Hf Hf O O O Hf O Hf O O O O O O O O Hf O O O Ti O O O O O Ti O Pb O O O Pb Ti O O Pb Ti O Pb", "tags": "10100111100101111100001100001000111111010101001000010001111010110101010022122122122221112121112222212211211121221221111211112212122111212111122211111111111111111111", "positions_angstrom": [[2.602, 4.784, 10.238], [8.64, 5.703, 7.445], [2.524, 9.911, 9.031], [5.654, 4.928, 6.635], [6.681, 10.021, 8.744], [6.231, 1.059, 8.986], [2.509, 4.436, 11.813], [5.455, 8.61, 12.924], [1.452, 4.706, 9.085], [6.353, 4.644, 8.081], [8.553, 8.902, 7.326], [1.424, 3.15, 11.892], [1.719, 0.686, 8.426], [6.143, 3.202, 18.179], [7.421, 6.059, 11.656], [10.245, 9.108, 10.746], [7.484, 1.912, 9.591], [0.27, 10.18, 11.752], [2.967, 1.622, 5.857], [2.766, 3.223, 5.546], [8.082, 9.222, 8.824], [2.188, 3.916, 7.914], [7.585, 7.896, 9.684], [0.473, 2.566, 10.629], [8.873, 7.211, 5.298], [7.969, 4.474, 8.292], [9.904, 9.843, 5.286], [2.728, 4.519, 6.499], [9.714, 4.872, 12.194], [0.227, 0.651, 5.827], [0.451, 7.987, 6.667], [4.494, 1.259, 5.363], [7.519, 3.388, 11.888], [9.237, 9.898, 9.704], [8.373, 4.59, 9.81], [2.34, 8.336, 9.298], [1.318, 1.516, 9.753], [4.724, 1.546, 12.824], [8.563, 2.838, 5.904], [2.487, 2.629, 14.844], [8.208, 5.837, 5.874], [9.577, 2.012, 11.219], [2.876, 1.287, 7.451], [6.958, 8.378, 12.381], [8.455, 3.114, 7.518], [5.592, 3.574, 5.77], [1.349, 7.941, 15.681], [9.53, 8.482, 6.113], [0.432, 0.506, 7.442], [6.58, 5.996, 5.827], [1.726, 0.815, 5.164], [0.787, 8.274, 9.807], [4.114, 5.325, 6.761], [0.811, 6.047, 8.453], [7.326, 1.817, 5.488], [7.79, 7.574, 11.261], [5.105, 1.147, 10.163], [5.463, 0.697, 11.686], [2.972, 7.363, 12.122], [1.43, 6.865, 7.201], [7.943, 2.007, 11.14], [1.761, 5.754, 6.05], [8.329, 4.745, 11.427], [0.248, 3.819, 9.655], [8.563, 4.352, 5.218], [6.187, 6.557, 18.292], [5.712, 1.647, 7.602], [3.174, 7.664, 10.517], [5.797, 2.002, 6.031], [9.365, 7.932, 11.519], [2.737, 7.598, 7.832], [9.898, 2.016, 5.523], [8.269, 2.988, 21.857], [9.743, 9.987, 23.242], [0.818, 6.098, 17.59], [9.744, 2.987, 23.242], [1.905, 8.237, 22.138], [4.444, 7.506, 16.049], [0.539, 4.735, 23.609], [3.018, 6.487, 21.854], [3.216, -0.035, 15.397], [5.74, 6.489, 21.66], [8.598, 1.239, 23.67], [3.346, 4.737, 23.668], [8.267, 6.49, 21.858], [3.025, 6.642, 18.713], [4.842, 2.823, 19.637], [2.681, 6.883, 16.752], [0.538, 8.238, 23.612], [4.498, 8.682, 19.718], [5.738, 9.988, 21.661], [6.21, 9.984, 19.324], [1.66, 4.678, 20.074], [1.055, 6.556, 19.51], [0.492, 2.987, 21.654], [5.787, 1.237, 23.617], [3.021, 2.988, 21.853], [8.598, 8.24, 23.67], [4.492, 2.986, 23.244], [1.85, 1.139, 20.046], [7.156, 1.239, 22.146], [3.345, 1.238, 23.667], [5.526, 9.214, 14.405], [0.713, 10.137, 18.04], [7.157, 4.738, 22.144], [5.74, 9.852, 17.347], [4.807, 6.622, 19.682], [8.05, 6.555, 19.306], [0.489, 9.986, 21.655], [4.471, 4.695, 20.011], [0.49, 6.488, 21.655], [8.599, 4.74, 23.669], [2.942, 9.915, 19.307], [7.154, 8.239, 22.147], [1.908, 4.736, 22.138], [10.367, 4.731, 15.079], [1.426, 9.832, 16.155], [9.938, 9.957, 19.517], [9.738, 1.638, 19.498], [4.489, 9.987, 23.245], [1.748, 8.409, 20.082], [7.465, 4.718, 20.042], [8.61, 6.19, 17.435], [9.915, 4.763, 16.983], [1.906, 1.238, 22.138], [9.743, 6.488, 23.241], [7.017, 8.133, 20.097], [5.787, 4.737, 23.614], [4.474, 0.761, 19.445], [4.49, 6.486, 23.244], [5.742, 2.987, 21.66], [8.171, 2.931, 19.137], [8.41, 3.148, 17.031], [3.023, 9.115, 17.457], [3.345, 8.237, 23.666], [6.641, 5.001, 15.733], [0.538, 1.238, 23.609], [6.92, 1.464, 20.004], [3.037, 4.96, 16.239], [9.769, 7.698, 19.513], [0.957, 2.881, 19.39], [3.017, 9.988, 21.854], [8.267, 9.988, 21.858], [5.786, 8.237, 23.619], [6.612, 3.456, 16.405], [9.801, 4.228, 19.076], [3.796, 4.04, 12.676], [4.873, 9.712, 11.87], [0.531, 0.388, 14.776], [7.097, 0.825, 11.886], [2.596, 3.318, 16.654], [5.232, 2.709, 15.384], [6.827, 7.176, 16.143], [3.176, 2.844, 18.325], [2.028, 8.365, 12.901], [0.87, 3.16, 17.269], [10.476, 2.595, 14.115], [4.558, 9.39, 16.049], [8.203, 9.975, 18.752], [4.483, 7.308, 12.744], [2.057, 0.061, 12.916], [4.097, 2.762, 13.981], [2.121, 5.926, 12.416], [10.461, 6.57, 13.584]]}, "run_times": ["melt and quench of 2 cells with the learned potential PET-MAD, 64 runs (164 atoms): 3,334 to 6,077 s each on 4 vCPUs (AMD EPYC).", "r²SCAN relaxation, 127 runs (164 atoms): 115 to 1,108 s each on 16 vCPUs (AMD EPYC, Intel Xeon).", "HSE06 single point, 4 runs (164 atoms): 477 to 693 s each on 16 vCPUs (AMD EPYC)."]}